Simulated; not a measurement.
{"formula": "Ag3Sb", "space_group": "Pmmn", "property": "phonon spectrum", "method": {"name": "harmonic phonons by finite displacements in r²SCAN", "program": "The DFT code for the forces and phonopy 4.13 for the interpolation, with our own scripts for the force constants and sums", "known_error": "In our tests on crystals that r²SCAN makes metals without moments, the entropy at 298 K was typically 2% from the measured one and at worst 13% too low (13 crystals), the highest optical frequency at Γ, without any longitudinal shift, typically 4% and at worst 14% (14), and the zone's boundary wasn't tested."}, "notes": ["The force constants are from frozen waves at 12 distinct wavevectors, on a superlattice that is at least 10 Å across. The softest waves were calculated again with more k-points.", "The electrons are smeared by 0.15 eV, which weakens any anomaly that comes from the Fermi surface.", "The sums over the modes are given whether or not the crystal survives to each temperature, and leave out anharmonicity, thermal expansion and the electrons' part.", "The k-points can move a metal's low modes far: in our tests a denser mesh raised one by half in one metal, and made a large imaginary one real in another.", "An instability that the Fermi surface causes between the calculated wavevectors could be missed, as could a weak one to a uniform strain.", "The Debye temperature is that of a Debye spectrum with the same mean frequency, and can lie far from the usual one, which rests on the sound waves.", "The dispersion's lines are in the reciprocal axes of the conventional cell, and run from Γ up to the wave that doubles the primitive cell. A point with * is interpolated, which is least sure for the lowest branches, and can make a real mode imaginary.", "Wavevectors q are in the reciprocal axes of the conventional cell.", "The values leave out spin–orbit coupling."], "structure": {"origin_choice": 2, "cell": {"a": 4.873, "b": 5.999, "c": 5.326}, "sites": [["Ag", "2a", 0.25, 0.25, 0.1734], ["Ag", "4e", 0.25, 0.0016, 0.6537], ["Sb", "2b", 0.25, 0.75, 0.1713]], "relaxed_in": "r²SCAN", "starting_structure": "a measured one from the Crystallography Open Database"}, "values": {"has_imaginary_modes": false, "highest_frequency_cm-1": 141, "optical_frequencies_at_gamma_cm-1": [47, 56, 56, 57, 61, 62, 66, 69, 71, 76, 78, 88, 91, 104, 106, 106, 111, 118, 125, 134, 135], "frequencies_at_zone_boundary_cm-1": {"q = (0, 0, 1/2)": [22, 36, 45, 48, 53, 57, 59, 62, 63, 69, 73, 79, 82, 83, 93, 99, 103, 105, 110, 114, 120, 124, 125, 139], "q = (0, 1/2, 0)": [32, 32, 33, 33, 67, 67, 69, 69, 77, 77, 79, 79, 80, 80, 89, 89, 102, 102, 108, 108, 116, 116, 122, 122], "q = (1/2, 0, 1/2)": [41, 41, 46, 46, 58, 58, 61, 61, 65, 65, 72, 72, 73, 73, 78, 78, 114, 114, 122, 122, 126, 126, 137, 137], "q = (1/2, 0, 0)": [42, 42, 46, 46, 59, 59, 61, 61, 66, 66, 68, 68, 88, 88, 88, 88, 102, 102, 120, 120, 134, 134, 135, 135], "q = (0, 1/2, 1/2)": [44, 44, 48, 48, 50, 50, 56, 56, 72, 72, 79, 79, 91, 91, 96, 96, 100, 100, 109, 109, 115, 115, 118, 118], "q = (1/2, 1/2, 0)": [48, 48, 50, 50, 53, 53, 57, 57, 63, 63, 70, 70, 90, 90, 91, 91, 99, 99, 121, 121, 123, 123, 126, 126], "q = (1/2, 1/2, 1/2)": [50, 50, 54, 54, 64, 64, 69, 69, 70, 70, 72, 72, 78, 78, 80, 80, 112, 112, 117, 117, 126, 126, 131, 131]}, "dispersion_cm-1": {"(ζ, 0, 0)": {"ζ = 0": [0, 0, 0, 47, 56, 56, 57, 61, 62, 66, 69, 71, 76, 78, 88, 91, 104, 106, 106, 111, 118, 125, 134, 135], "ζ = 1/8*": [13, 13, 29, 47, 56, 59, 60, 60, 61, 69, 70, 75, 78, 79, 86, 92, 100, 105, 108, 118, 118, 126, 134, 134], "ζ = 1/4": [25, 26, 48, 55, 56, 57, 58, 60, 66, 67, 69, 73, 80, 86, 88, 93, 93, 113, 113, 121, 126, 130, 130, 134], "ζ = 3/8*": [35, 37, 47, 51, 56, 58, 61, 65, 65, 66, 70, 74, 78, 87, 90, 91, 91, 113, 119, 123, 129, 132, 134, 135], "ζ = 1/2": [42, 42, 46, 46, 59, 59, 61, 61, 66, 66, 68, 68, 88, 88, 88, 88, 102, 102, 120, 120, 134, 134, 135, 135]}, "(0, ζ, 0)": {"ζ = 0": [0, 0, 0, 47, 56, 56, 57, 61, 62, 66, 69, 71, 76, 78, 88, 91, 104, 106, 106, 111, 118, 125, 134, 135], "ζ = 1/8*": [8, 9, 24, 50, 50, 54, 62, 62, 65, 66, 70, 73, 75, 80, 87, 92, 102, 106, 107, 111, 116, 124, 132, 134], "ζ = 1/4*": [17, 18, 44, 46, 47, 58, 64, 67, 67, 71, 71, 73, 79, 84, 86, 95, 97, 105, 111, 111, 112, 122, 126, 132], "ζ = 3/8*": [25, 26, 38, 40, 63, 67, 68, 68, 69, 71, 75, 77, 83, 84, 87, 93, 95, 105, 109, 110, 116, 118, 119, 127], "ζ = 1/2": [32, 32, 33, 33, 67, 67, 69, 69, 77, 77, 79, 79, 80, 80, 89, 89, 102, 102, 108, 108, 116, 116, 122, 122]}, "(0, 0, ζ)": {"ζ = 0": [0, 0, 0, 47, 56, 56, 57, 61, 62, 66, 69, 71, 76, 78, 88, 91, 104, 106, 106, 111, 118, 125, 134, 135], "ζ = 1/8*": [8, 11, 25, 47, 56, 57, 57, 61, 62, 63, 71, 71, 74, 82, 89, 92, 104, 106, 106, 112, 118, 124, 134, 135], "ζ = 1/4*": [15, 21, 47, 47, 54, 57, 59, 60, 60, 62, 72, 74, 76, 84, 85, 100, 104, 105, 106, 116, 117, 122, 132, 137], "ζ = 3/8*": [20, 30, 48, 50, 53, 58, 59, 61, 62, 65, 73, 78, 80, 80, 90, 101, 105, 107, 109, 111, 119, 124, 128, 139], "ζ = 1/2": [22, 36, 45, 48, 53, 57, 59, 62, 63, 69, 73, 79, 82, 83, 93, 99, 103, 105, 110, 114, 120, 124, 125, 139]}}, "density_of_states": {"bin_width_cm-1": 10, "percent_of_modes": [0, 0, 2, 4, 8, 11, 15, 12, 10, 7, 7, 9, 10, 5, 0]}, "mean_frequency_cm-1": 82, "mean_frequency_by_element_cm-1": {"Ag": 79, "Sb": 93}, "debye_temperature_of_the_mean_frequency_K": 158, "widest_gap_cm-1": 0, "zero_point_energy_meV_per_atom": 15.3, "vibrational_free_energy_meV_per_atom": {"50 K": 13, "100 K": 4, "200 K": -30, "298 K": -76, "600 K": -262, "1000 K": -570}, "vibrational_entropy_J_per_K_mol_atoms": {"50 K": 10.6, "100 K": 24.0, "200 K": 40.2, "298 K": 49.9, "600 K": 67.2, "1000 K": 79.9}, "isochoric_heat_capacity_J_per_K_mol_atoms": {"50 K": 15.9, "100 K": 22.0, "200 K": 24.1, "298 K": 24.6, "600 K": 24.9, "1000 K": 24.9}, "isochoric_specific_heat_at_298_K_J_per_g_K": 0.221, "mean_on_site_force_constant_N_per_m": {"Ag": 45, "Sb": 68}, "rms_displacement_along_one_axis_at_298_K_Å": {"Ag": 0.135, "Sb": 0.111}, "rms_displacement_along_one_axis_at_0_K_Å": {"Ag": 0.048, "Sb": 0.042}, "rms_displacement_by_axis_at_298_K_Å": {"Ag": {"a": 0.132, "b": 0.134, "c": 0.137}, "Sb": {"a": 0.112, "b": 0.113, "c": 0.109}}}, "measured": ["The measured standard entropy is 48.97 J/(K·mol of atoms), extrapolated from 350–500 K, at 298 K, by a solid-state galvanic cell (Voronin and Osadchii, Inorganic Materials, 2013).", "A measured entropy includes any share of the spins and of the conduction electrons, and what expansion adds, which a value at a fixed volume leaves out.", "Measured on Ag3Sb (phase not stated): heat capacity 101.7 J/(mol K) (298 K).", "Measured on Ag3Sb (dyscrasite): heat capacity 100 J/(mol K), or 26 J/(K·mol of atoms).", "Measured: standard entropy 195.9 J/(mol K) (extrapolated from 350–500 K, at 298 K, by a solid-state galvanic cell)."], "ground_state": {"method": "r²SCAN", "program": "dft", "energy_above_hull_meV_per_atom": 44, "magnetic_order": "none"}, "notes_on_the_results": {"notes": ["The zone's boundary is listed only where a wave doubles the cell. The softest mode there has 82% of its kinetic energy on Ag and 18% on Sb, and moves the atoms mostly along b. Ag moves furthest.", "The spectrum has no gap wider than 6 cm⁻¹."]}, "run_times": {"this_property": ["r²SCAN single point (8 atoms, 576 k-points): 51 s on 4 vCPUs (Intel Xeon).", "r²SCAN single point, 53 runs: from 12 s (8 atoms, 576 k-points) to 14 min (16 atoms, 720 k-points) on 16 vCPUs, summing to 2.4 h.", "phonopy, phonon spectrum and thermal properties from given force constants (8 atoms): 1 s on 4 vCPUs (AMD EPYC).", "phonopy, phonon density of states from given force constants (8 atoms): 1 s on 4 vCPUs (AMD EPYC).", "phonopy, phonon dispersion from given force constants (8 atoms): 1 s on 4 vCPUs (AMD EPYC).", "Together these used 38 vCPU-hours."]}}